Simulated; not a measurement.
{"formula": "ZrCl3", "space_group": "P6_3/mcm", "property": "relaxed structure and ground state", "method": {"name": "PBE", "program": "dft", "in_general": "The crystal is relaxed with density functional theory in a plane-wave PAW code, using PBE, a GGA functional, with spin. DFT starts from a learned potential's guess (PET-MAD or PET-OMat) where that lies near the starting structure, and from the starting structure too where the guess goes far. A few collinear magnetic orders are tried wherever a moment survives, and the relaxation keeps the starting symmetry unless such an order lowers it. All this is at 0 K, for perfectly ordered crystals, without zero-point energy, spin–orbit coupling, a Hubbard U or long-range dispersion forces.", "caveats": ["This is the usual hexagonal ZrCl₃. We have no sound measured structure of a monoclinic one."]}, "caution": "Some of these results are doubtful; see the notes after them.", "structure": {"cell": {"a": 7.232, "c": 6.076}, "sites": [["Zr", "2b", 0, 0, 0], ["Cl", "6g", 0.2841, 0, 0.25]], "relaxed_in": "PBE", "starting_structure": "a calculated one from the Materials Project", "before_relaxation": {"space_group": "P6_3/mcm", "cell": {"a": 6.536, "c": 6.049}, "sites": [["Zr", "2b", 0, 0, 0], ["Cl", "6g", 0.3141, 0, 0.25]]}}, "values": {"volume_Å3_per_atom": 34.4, "density_g_per_cm3": 2.38, "formation_energy_eV_per_atom": -1.82, "band_gap_eV": 0.0, "magnetic_order": "none"}, "notes_on_the_results": {"notes": ["Relaxed ZrCl₃: space group P6_3/mcm, 8 atoms in the primitive cell, 34.40 Å³ per atom, 2.38 g/cm³", "Neighbours: Zr has 6 Cl at 2.56 Å and 2 Zr at 3.04 Å [ZrCl₆ octahedron]. Cl has 2 Zr at 2.56 Å (73° apart).", "The strongest bonds, judged by their lengths, form chains, and the shortest contact between those is Cl–Cl at 4.36 Å.", "Formation energy: −1.820 eV per atom, from hcp Zr (space group P6_3/mmc) and Cl₂ molecules.", "Magnetism: no moments. No lower state came from starting with parallel or opposed spins. Pairing the atoms along its chains wasn't tried, and may give a lower state.", "Band gap (PBE): none, as the valence and conduction bands overlap, by at least 0.04 eV. The density of states at the Fermi level, averaged over about 0.1 eV, is 0.27 per eV per atom."], "on_the_method": {"caveats": ["Its layers, chains or molecules are all but unbound in this functional, so its volume probably depends on where the relaxation stopped."]}}, "run_times": {"this_calculation": ["PBE single point, 10 runs: from 14 s (8 atoms, 800 k-points, spin-polarised, light settings) to 71 s (16 atoms, 400 k-points, spin-polarised, light settings) on 16 vCPUs (Intel Xeon), summing to 5.6 min.", "PBE relaxation, 3 runs (8 atoms): from 20 s (1,200 k-points, 2 steps) to 29 s (1,728 k-points, 9 steps) on 16 vCPUs (Intel Xeon), summing to 72 s.", "PBE single point with band energies, 3 runs (8 atoms, 1,764 k-points): from 14 s (bands at 356 k-points) to 31 s (bands at 643 k-points) on 16 vCPUs (Intel Xeon), summing to 61 s.", "Together these used 2.1 vCPU-hours."]}}